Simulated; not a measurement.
{"formula": "La6Au2CO", "space_group": "P2_1/c", "property": "plasma frequency and Fermi velocity", "method": {"name": "r²SCAN", "program": "The DFT code and BoltzTraP2 26.3.1", "known_error": "In our tests on 28 metals, its plasma frequencies missed the measured ones by 13% in the median and were mostly too high, most of all in the magnets Fe and FeSn, at 1.7 and 2.6 times the measured."}, "notes": ["BoltzTraP2 interpolated the bands from 6110 irreducible k-points. The sums over the Fermi surface are at 300 K, without spin–orbit coupling. The plasma frequency is Drude's, unscreened. All electrons are taken to have one mean free path λ, which isn't calculated. Correlations that make electrons heavier are left out."], "structure": {"cell": {"a": 6.993, "b": 7.337, "c": 12.321, "beta": 124.17}, "sites": [["La", "4e", 0.1451, 0.0259, 0.2472], ["La", "4e", 0.249, 0.7081, 0.0491], ["La", "4e", 0.3472, 0.2061, 0.051], ["Au", "4e", 0.2851, 0.0654, 0.7525], ["C", "2a", 0, 0, 0], ["O", "2d", 0.5, 0, 0.5]], "relaxed_in": "r²SCAN", "starting_structure": "a calculated one from the Alexandria database"}, "values": {"plasma_frequency_eV": 2.37, "rms_fermi_velocity_1e5_m_per_s": 3.04, "resistivity_times_mean_free_path_1e-16_ohm_m2": 28.5, "lowest_plasma_frequency_eV": 2.12, "highest_plasma_frequency_eV": 2.65, "resistivity_times_mean_free_path_along_best_axis_1e-16_ohm_m2": 24.0, "resistivity_times_mean_free_path_along_worst_axis_1e-16_ohm_m2": 32.4}, "ground_state": {"method": "r²SCAN", "program": "dft", "energy_above_hull_meV_per_atom": 0, "magnetic_order": "none"}, "notes_on_the_results": {"notes": ["The plasma frequency is 2.65 eV along b, 2.32 at 2° from a and 2.12 at 2° from the normal to the ab plane, with a root mean square of 2.37. On their own k-mesh, these sums have 0.61 states per eV and atom at the Fermi level.", "The resistivity times λ is 24.0 × 10⁻¹⁶ Ω m² along b, 30.6 at 10° from a and 32.4 at 10° from the normal to the ab plane, with a harmonic mean of 28.5."]}, "run_times": {"this_property": ["r²SCAN single point with band energies, 20 runs (20 atoms, 96 k-points): from 22 s (bands at 48 k-points) to 3.3 min (bands at 764 k-points) on 16 vCPUs, summing to 29 min.", "BoltzTraP2, band interpolation and Boltzmann transport, 5 runs (20 atoms): from 2 s (10 bands, 48 irreducible k-points) to 24 s (13 bands, 2,232 irreducible k-points) on 4 vCPUs (Intel Xeon), summing to 37 s.", "BoltzTraP2, band interpolation and Boltzmann transport (20 atoms, 13 bands, 6,110 irreducible k-points): 1.8 min on 32 vCPUs (AMD EPYC).", "Together these used 8.8 vCPU-hours."]}}